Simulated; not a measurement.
{"formula": "Na3Ca3AlP4", "space_group": "P6_3mc", "property": "second-order optical susceptibility", "method": {"name": "r²SCAN perturbation theory to third order, for the electrons at low frequency with the ions held", "program": "The DFT code, with our own scripts for the figures over directions", "known_error": "In our tests on 17 crystals with gaps over 1.5 eV in r²SCAN, a main entry was typically 15% from the one measured with infrared light and at worst 3 times it, in NaNO₂, and small entries were far rougher."}, "notes": ["The response has local fields but no excitons, and keeps r²SCAN's own gap, which is about 1.5 eV on its k-mesh, though a mesh can miss the band edges.", "d is half of χ⁽²⁾, in Voigt's notation with x along a and z along c. Symmetry, and Kleinman's at low frequency, gives the entries that aren't listed, and all change sign in the inverted crystal.", "A powder's d is Kurtz and Perry's root mean square over orientations, which ignores phase matching. The largest d is a size, without its sign.", "The remaining notes are on the crystal's structure and ground state.", "The gap in r²SCAN is typically 20 to 30% too narrow, by our tests."], "structure": {"cell": {"a": 9.158, "c": 7.025}, "sites": [["Na", "6c", 0.1357, 0.8643, 0], ["Ca", "6c", 0.474, 0.526, 0.3301], ["Al", "2b", "1/3", "2/3", 0.7096], ["P", "2b", "1/3", "2/3", 0.0546], ["P", "6c", 0.1919, 0.8081, 0.603]], "relaxed_in": "r²SCAN", "starting_structure": "a measured one from the Crystallography Open Database"}, "values": {"powder_d_pm_per_V": 12.3, "largest_d_with_pump_and_harmonic_polarised_alike_pm_per_V": 21.9, "light_polarised_for_that_d": "along c", "d_pm_per_V": {"d33": 21.9, "d31": -11.4}, "refractive_indices_for_light_polarised": {"across c": 2.488, "along c": 2.581}, "miller_ratio_pm_per_V": 0.08}, "ground_state": {"method": "r²SCAN", "program": "dft", "energy_above_hull_meV_per_atom": 0, "magnetic_order": "none"}, "notes_on_the_results": {"notes": ["Miller's ratio is the powder's d over the cube of the mean linear susceptibility. The run bounds its own numerical error at 0.01 pm/V in an entry of d."]}, "run_times": {"this_property": ["r²SCAN DFPT Raman tensors and χ⁽²⁾ with their ground state (22 atoms, 36 k-points, 150-point k-mesh for the density and further k-points of its own for the field's response): 3.5 min on 16 vCPUs (AMD EPYC)."]}}